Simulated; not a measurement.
{"property": "adsorption energy", "adsorbate": "H2O2", "adsorbate_name": "hydrogen peroxide", "adsorbate_formula": "H2O2", "surface": "bare bixbyite Y₂O₃(111)", "series": ["Adsorption of oxidants on bare bixbyite Y₂O₃(111), changing the oxidant", "Adsorption of H2O2 on bare oxides, changing the oxide", "Adsorption of H2O2 on bixbyite Y₂O₃(111), changing how the surface is ended"], "definition": "The energy of the slab with one adsorbate, less those of the relaxed clean slab and the free adsorbate, so that a negative one means binding. It has no zero-point, thermal or spin–orbit term.", "method": "Plane-wave PAW DFT, with a dipole correction and Gaussian smearing of 0.01 eV, extrapolated to none. r²SCAN+rVV10 relaxed the slabs at a cutoff of 570 eV with the Γ point. rev-vdW-DF2, RPBE-D3, HSE06-D3 and ωB97M-V are self-consistent single points on those structures, at 510 eV (570 for ωB97M-V). D3 is the dftd3 library's, with zero damping for RPBE and Becke–Johnson damping for HSE06. The free adsorbate is in a box, at Γ. The DFT code's cutoffs are the middle of a smooth edge, and its single points have its search for lower electronic states. The slab's runs have no spin, and that with the adsorbate was tested for a magnetic state.", "slab": "The slab was cut from the bulk crystal, with 3 trilayers, of which the lowest is held. Its back is bare and relaxed. Its cell has 72 O and 48 Y, and one adsorbate on one side, which is 0.52 per nm².", "search": "The learned potential PET-MAD with D3 proposed poses from 80 starts and 48 further moves, and a second search proposed other sites for a product. DFT took a few steps in 16 trials, and went on to relax 10. The search was for the whole molecule, and didn't look for its reactions, whose products may lie much lower. Starts were put in contact, so a barrier may lie between the gas and a structure here.", "known_errors": "Against 25 measured energies of small molecules on bare MgO, TiO₂ and ZnO, r²SCAN+rVV10 passed our check. It missed them by 0.12 eV on average (20% of their mean), always binding too strongly, and changes between like cases by 0.08 eV (23%). The other methods' errors in the energies were 9% in rev-vdW-DF2, 17% in RPBE-D3, 24% in HSE06-D3 and 19% in ωB97M-V. In 76 adsorptions of molecules on silicon and, less often, its oxide and nitride, mostly weak ones, the mean differences from our values corrected to CCSD(T) were 8% (0.05 eV) for r²SCAN+rVV10, 10% for rev-vdW-DF2, 12% for ωB97M-V, 15% for RPBE-D3 and 17% for HSE06-D3. In 70 random cases, two searches that were at least as thorough as this one differed by over 0.05 eV in five (by up to 1.2 eV, or about 50%), and in a sixth only one of them found a minimum with the molecule whole. So a lower structure is missed in a few per cent or more. In 25 cases, 1.3 to 2 times the area moved the energy by 0.02 eV on average (1%), and 0.19 at most. In 27 cases on nine crystalline faces, a slab half as thick again moved it by 0.01 eV on average (1%) and 0.08 at most, but on rutile TiO₂(110) the thickness moved it by up to 0.3 eV (12%).", "adsorption_energy_eV": {"r²SCAN+rVV10": -1.37, "rev-vdW-DF2": -1.25, "RPBE-D3": -1.11, "HSE06-D3": -1.34, "ωB97M-V": -1.32}, "agreement": "The 5 functionals agree on the sign. They span 0.26 eV, or 19% of r²SCAN+rVV10's value.", "lower_product_from_another_start": {"about": "So in r²SCAN+rVV10 the whole adsorbate is at best metastable. The barrier to this wasn't calculated and may be high, and other products may lie lower.", "binding": "It is split into HO2 (bonded to the surface's Y) and H (bonded to the surface's O). Within the adsorbate 1 O–H bond opened.", "energy_from_the_same_zero_eV": {"r²SCAN+rVV10": -2.91, "rev-vdW-DF2": -2.65, "RPBE-D3": -2.38, "HSE06-D3": -2.78, "ωB97M-V": -3.03}}, "log10_of_the_desorption_rate_per_s": {"about": "Only an estimate, which takes the binding energy for the barrier. Its prefactor of 1e15 per second is assumed, and could be off by two or three powers of ten. Each 0.1 eV of error in the energy is about another, and r²SCAN+rVV10 mostly binds too strongly, so the true rate is probably higher, and may lie outside the range. A reaction may come first.", "150 °C": {"r²SCAN+rVV10": -1, "range_over_the_functionals": [-1, 2]}, "300 °C": {"r²SCAN+rVV10": 3, "range_over_the_functionals": [3, 5]}}, "in_r²SCAN+rVV10": {"geometry": {"about": "A bond here is a distance within 0.4 Å of the sum of two covalent radii, or 0.3 Å with H.", "binding": "1 of its O is bonded to 1 Y of the surface. It donates 2 hydrogen bonds.", "bonds_to_the_surface": {"adsorbate O (which had bonds to 1 H and 1 O) to surface Y (which had bonds to 5 O)": {"ang": [2.42], "bond_index_ICOBI": [0.28]}}, "hydrogen_bonds_ang": [{"adsorbate O–H···O": 1.64}, {"adsorbate O–H···O": 1.97}], "height_of_its_lowest_O_over_the_outermost_O_ang": 1.46, "its_most_changed_bonds_free_and_adsorbed_ang": {"O–H": [[0.966, 1.014], [0.965, 0.988]], "O–O": [[1.451, 1.457]]}, "angles_free_and_adsorbed_deg": {"at its bonded O": [[100.2], [105.0]]}, "largest_move_in_the_slab_but_for_H_ang": {"O": 0.06}, "shortest_distance_to_its_periodic_images_ang": 12.67}, "parts_of_the_energy_eV": {"straining_the_slab": 0.07, "straining_the_adsorbate": 0.09, "joining_the_two_in_those_shapes": -1.53}, "rVV10's_term_within_the_whole_eV": -0.14, "bader_charges_e": {"net_on_the_adsorbate's_atoms": -0.08, "at_its_closest_bonds_before_and_after": {"adsorbate O (which had bonds to 1 H and 1 O)": [-0.57, -0.71], "surface Y (which had bonds to 5 O)": [2.18, 2.19]}}, "dipole_of_the_free_adsorbate_debye": 1.75, "shift_of_the_vacuum_level_on_adsorption_eV": 0.3, "vibrations": {"about": "Harmonic and unscaled. The slab is fixed but for atoms bonded to the adsorbate (unless 6.5 or more times as heavy as their partner), so some modes are partly the slab's. The zero-point change is with all of it fixed. The adsorbed list has only modes with over 12% of their kinetic energy on the adsorbate. Modes against the surface are rough, and those under 100 cm⁻¹ aren't listed.", "free_per_cm": [3758, 3757, 1439, 1333, 942, 377], "adsorbed_per_cm": [3392, 2839, 1606, 1343, 927, 911, 732, 323, 256, 216, 169, 159], "change_of_zero_point_energy_on_adsorption_eV": 0.06}, "other_relaxed_structures": [{"binding": "1 of its O is bonded to 1 Y of the surface; 1 of its H is bonded to 1 Y of the surface. It donates 2 hydrogen bonds.", "closest_bonds": ["adsorbate O (which had bonds to 1 H and 1 O) to surface Y (which had bonds to 5 O), 2.56 Å", "adsorbate H (which had bonds to 1 O) to surface Y (which had bonds to 5 O), 2.38 Å"], "energy_from_the_same_zero_eV": -1.17}], "structure": {"about": "In Å, from the slab's nearest atom, with z along the outward normal.", "cell_ang": [[14.966, 0.0, 0.0], [-7.483, 12.961, 0.0], [0.0, 0.0, 25.0]], "adsorbate": ["O -0.24 -2.40 1.73", "O -0.22 -1.10 2.37", "H 0.69 -2.73 1.78", "H -0.08 -0.52 1.55"], "nearest_atoms_of_the_slab": ["O 0.00 0.00 0.00", "O 1.79 -3.38 0.29", "Y 0.15 -2.18 -0.66", "Y -2.03 0.66 -0.55", "Y 1.97 0.75 -0.79", "O -1.91 -1.57 -1.40", "Y 3.59 -2.35 -0.50", "O -0.27 -4.19 -1.55", "Y 1.72 -5.32 -0.78", "O 3.61 -0.27 0.26"]}}, "orbital_levels_from_the_vacuum_eV": {"about": "A thin slab's edges differ from a thick crystal's, and may be those of either face. An empty level within 1.2 eV of the vacuum is left out.", "r²SCAN+rVV10": {"clean_slab_over_the_whole_zone": {"highest_filled": -5.7, "lowest_empty": -2.19}, "free_adsorbate": {"highest_filled": -6.84}, "with_the_adsorbate_on_the_mesh": {"highest_filled": -6.01, "lowest_empty": -2.46, "shares_of_those_on_the_adsorbate": [0.0, 0.01]}}, "HSE06": {"clean_slab_over_the_whole_zone": {"highest_filled": -6.37, "lowest_empty": -1.99}, "free_adsorbate": {"highest_filled": -7.98}, "with_the_adsorbate_on_the_mesh": {"highest_filled": -6.68, "lowest_empty": -2.26, "shares_of_those_on_the_adsorbate": [0.0, 0.01]}}}, "runs_below": "They are those on the slab with its adsorbate, and any that ran out of memory. The references' had like inputs, and are left out with their warnings. The first steps were stopped after six on purpose, which the DFT code can call a failure.", "run_times": ["search for poses with the learned potential PET-MAD-S 1.6.0 and D3 (124 atoms): 1,607 s on 16 vCPUs (AMD EPYC).", "r²SCAN+rVV10 first steps from several poses in the DFT code, 5 runs (124 atoms): 197 to 533 s each on 8 vCPUs (AMD EPYC, Intel Xeon).", "r²SCAN+rVV10 relaxation, 9 runs (124 atoms): 273 to 694 s each on 8 vCPUs (AMD EPYC, Intel Xeon).", "relaxations with a learned potential, and not DFT (124 atoms): 37 s on one shared H100.", "r²SCAN+rVV10 forces at displaced structures, for vibrations, in the DFT code (124 atoms): 1,446 s on 8 vCPUs (Intel Xeon).", "run in the DFT code that needed more memory, 5 runs: 156 to 1,769 s each on 8 vCPUs (AMD EPYC, Intel Xeon).", "r²SCAN+rVV10 single point, 3 runs (124 atoms): 159 to 237 s each on 16 vCPUs (AMD EPYC, Intel Xeon).", "rev-vdW-DF2 and RPBE single points, 2 runs (124 atoms): 63 to 91 s each on 8 vCPUs (AMD EPYC).", "HSE06 single point, 2 runs (124 atoms): 720 to 1,172 s each on 8 vCPUs (AMD EPYC, Intel Xeon).", "ωB97M-V single point, 2 runs (124 atoms): 2,109 to 6,974 s each on 16 vCPUs (Intel Xeon)."]}